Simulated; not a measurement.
{"material": "amorphous Mg₁O₀.₇₃N₀.₁₈ on InAlAs₂", "family": "amorphous insulators on silicon, germanium and other cubic channels", "design": {"channel": "InAlAs2", "host": "Mg", "guest": null, "share": 0.3, "nitrogen": 0.2}, "what": "one periodic stack of amorphous Mg₁O₀.₇₃N₀.₁₈ and InAlAs₂(001), with two interfaces", "formula": "Al24In24Mg98As40N20O80", "method": "A stack is periodic, with two abrupt interfaces on InAlAs₂(001), and has no native oxide, interlayer, hydrogen or fixed charge. Both of the channel's faces end in Al and In. The insulator has just enough extra anions to take the electrons of the faces' cut bonds. The channel is an unstrained, ordered cell of eight atoms, and not a random alloy. The insulator was melted and quenched between the faces by the learned potential PET-MAD, with every mass set to 25 u, under restraints that keep the channel whole, its back bonds free of anions, the anions apart and the film unpolarised. Then r²SCAN relaxed it for up to about eight steps at one k-point, with the channel's inner planes held, and lined up the two sides by the potentials at their atoms. The insulator's edges are medians over 6 cells of the glass alone, which PET-MAD quenched and r²SCAN relaxed. They are from PBE0 with 1/ε∞ of exact exchange, in one snapshot of PET-MAD's zero-point and 300 K vibrations. The channel's edges are HSE06's at r²SCAN's lattice, with the valence edge raised as spin–orbit coupling raises r²SCAN's. The code is our DFT code, but for the channel's lattice and spin–orbit shift and the glass's ε∞, which are VASP's.", "check_against_measurements": {"summary": "This method failed its check, against internal photoemission from one group on 12 channels and photoemission from seven groups on silicon. Between channels, a change in the insulator's conduction edge over the channel's valence edge was 0.68 eV off (root mean square), where 0.5 was allowed and predicting no change gives 0.70. A change of insulator was 0.69 eV off for electrons, against 0.64, and 0.87 for holes, against 0.92. Without silica, both were about twice as far off as predicting no change. Against internal photoemission, the conduction edges of insulators other than silica lay 0.5 eV too low on silicon, on average, and 0.5 eV too high on germanium. Barriers for holes were 0.7 eV too high on average, and Al₂O₃'s and HfO₂'s on silicon 0.9 to 2.3 eV too high. Nine of the alloy channels weren't compared, SiGe among them. The channel's gap, which the barrier for electrons subtracts, is unchecked, as are the density, the permittivity and the bonds.", "properties": {}}, "caveats": ["The potential feels no long-range field, and it sets where the ions near the interface end up, and so the interface's dipole. Melting eight pairs again in r²SCAN moved their mean barriers by up to 0.7 eV, and the standard errors leave that out.", "A stack has a gap if r²SCAN gives it over 0.3 eV at its one k-point. The others are averaged in, and the mean is unsound if they are the majority.", "By our own rule, a cell is partly crystallised if its cations' strongest Bragg peak is over half a perfect crystal's. Glassy ones have 0.15 to 0.4 of it, and some lie between.", "The hybrid's gaps of these glasses can miss those of real films by about 2 eV either way. Silica's is 9.9 eV against a measured 8.9 (Afanas'ev and Stesmans, 2000)."], "this_stack": {"electron_barrier_ev": 0.512, "hole_barrier_ev": 1.947, "r2scan_gap_at_one_k_point_ev": 1.508}, "mean_of_all_stacks": {"electron_barrier_ev": 0.876, "hole_barrier_ev": 1.582, "percent_with_a_gap": 100.0}, "partly_crystallised": false, "strongest_bragg_peak_of_the_cations": 0.163, "mean_atom_of_the_channel_faces": {"bonds_to_insulator_anions": 2.062, "bonds_to_insulator_cations": 0.875, "bonds_along_the_face": 0.0, "share_with_under_four_bonds": 0.0}, "largest_force_left_ev_angstrom": 0.053, "quench_ps": 14.7, "structure_from_learned_potential": {"lattice_angstrom": [[11.771, 0.0, 0.0], [0.0, 11.771, 0.0], [0.0, 0.0, 33.51]], "sites_fractional": [["Al", 0.0222, 0.0376, 0.4385], ["In", 0.2645, 0.2287, 0.4364], ["Al", 0.0313, 0.5083, 0.4487], ["In", 0.214, 0.7462, 0.441], ["Al", 0.518, 0.9872, 0.4493], ["In", 0.7977, 0.3149, 0.4398], ["Al", 0.5223, 0.5263, 0.4399], ["In", 0.7475, 0.7057, 0.4254], ["As", 0.1252, 0.37, 0.3983], ["As", 0.4097, 0.1105, 0.3959], ["As", 0.1027, 0.8829, 0.3936], ["As", 0.3796, 0.636, 0.4005], ["As", 0.6118, 0.3761, 0.3968], ["As", 0.8855, 0.1443, 0.3975], ["As", 0.6144, 0.8649, 0.3976], ["As", 0.906, 0.6038, 0.3888], ["Al", 0.0067, 0.2573, 0.3515], ["In", 0.2554, 0.002, 0.3523], ["Al", 0.997, 0.7493, 0.3495], ["In", 0.2506, 0.4991, 0.3529], ["Al", 0.5029, 0.2492, 0.3516], ["In", 0.7501, 0.0027, 0.3537], ["Al", 0.4964, 0.752, 0.3516], ["In", 0.7482, 0.4971, 0.3497], ["As", 0.1142, 0.125, 0.3074], ["As", 0.3858, 0.375, 0.3074], ["As", 0.1142, 0.625, 0.3074], ["As", 0.3858, 0.875, 0.3074], ["As", 0.6142, 0.125, 0.3074], ["As", 0.8858, 0.375, 0.3074], ["As", 0.6142, 0.625, 0.3074], ["As", 0.8858, 0.875, 0.3074], ["Al", 0.0, 0.0, 0.2634], ["In", 0.25, 0.25, 0.2634], ["Al", 0.0, 0.5, 0.2634], ["In", 0.25, 0.75, 0.2634], ["Al", 0.5, 0.0, 0.2634], ["In", 0.75, 0.25, 0.2634], ["Al", 0.5, 0.5, 0.2634], ["In", 0.75, 0.75, 0.2634], ["As", 0.1142, 0.375, 0.2195], ["As", 0.3858, 0.125, 0.2195], ["As", 0.1142, 0.875, 0.2195], ["As", 0.3858, 0.625, 0.2195], ["As", 0.6142, 0.375, 0.2195], ["As", 0.8858, 0.125, 0.2195], ["As", 0.6142, 0.875, 0.2195], ["As", 0.8858, 0.625, 0.2195], ["Al", 0.0, 0.25, 0.1756], ["In", 0.25, 0.0, 0.1756], ["Al", 0.0, 0.75, 0.1756], ["In", 0.25, 0.5, 0.1756], ["Al", 0.5, 0.25, 0.1756], ["In", 0.75, 0.0, 0.1756], ["Al", 0.5, 0.75, 0.1756], ["In", 0.75, 0.5, 0.1756], ["As", 0.1142, 0.125, 0.1317], ["As", 0.3858, 0.375, 0.1317], ["As", 0.1142, 0.625, 0.1317], ["As", 0.3858, 0.875, 0.1317], ["As", 0.6142, 0.125, 0.1317], ["As", 0.8858, 0.375, 0.1317], ["As", 0.6142, 0.625, 0.1317], ["As", 0.8858, 0.875, 0.1317], ["Al", 0.9946, 0.0092, 0.0881], ["In", 0.2475, 0.2507, 0.0841], ["Al", 0.0108, 0.4975, 0.0836], ["In", 0.249, 0.7465, 0.0864], ["Al", 0.5017, 0.9961, 0.0905], ["In", 0.7536, 0.2436, 0.0881], ["Al", 0.5057, 0.497, 0.0887], ["In", 0.7566, 0.742, 0.0869], ["As", 0.1278, 0.3764, 0.0316], ["As", 0.388, 0.1085, 0.0454], ["As", 0.1086, 0.8822, 0.0437], ["As", 0.4051, 0.6313, 0.0447], ["As", 0.6046, 0.3633, 0.0424], ["As", 0.9026, 0.1433, 0.0431], ["As", 0.6208, 0.8817, 0.0476], ["As", 0.896, 0.6274, 0.0373], ["Al", 0.9951, 0.2657, 0.9698], ["In", 0.2723, 0.9679, 0.9998], ["Al", 0.9746, 0.841, 0.9894], ["In", 0.3159, 0.481, 0.9979], ["Al", 0.5112, 0.2081, 0.9973], ["In", 0.751, 0.0214, 0.0069], ["Al", 0.5053, 0.7767, 0.0003], ["In", 0.795, 0.4406, 0.0141], ["Mg", 0.2091, 0.2252, 0.5382], ["N", 0.6525, 0.1025, 0.6364], ["Mg", 0.3318, 0.6414, 0.6899], ["O", 0.6336, 0.0164, 0.4803], ["Mg", 0.4665, 0.0698, 0.7581], ["O", 0.1089, 0.8279, 0.6258], ["Mg", 0.5213, 0.4015, 0.8073], ["O", 0.9759, 0.7538, 0.5426], ["O", 0.9029, 0.4548, 0.8802], ["O", 0.6788, 0.9478, 0.9021], ["O", 0.3681, 0.2041, 0.6147], ["O", 0.435, 0.0515, 0.8144], ["N", 0.3566, 0.5169, 0.9347], ["Mg", 0.6282, 0.747, 0.5651], ["N", 0.2919, 0.7531, 0.8872], ["Mg", 0.8625, 0.3946, 0.726], ["O", 0.6945, 0.1751, 0.7768], ["O", 0.0555, 0.8404, 0.9454], ["Mg", 0.2588, 0.3189, 0.6426], ["Mg", 0.4339, 0.3536, 0.9217], ["O", 0.3844, 0.681, 0.6342], ["Mg", 0.9421, 0.7435, 0.8195], ["O", 0.7941, 0.8399, 0.7641], ["Mg", 0.5491, 0.7129, 0.6583], ["Mg", 0.7837, 0.7845, 0.6373], ["O", 0.3041, 0.8532, 0.5763], ["O", 0.9114, 0.0345, 0.7992], ["O", 0.0391, 0.2411, 0.5423], ["N", 0.087, 0.3702, 0.6306], ["Mg", 0.5336, 0.5758, 0.5252], ["N", 0.5206, 0.418, 0.7462], ["N", 0.9003, 0.4386, 0.4694], ["Mg", 0.3193, 0.5624, 0.8751], ["Mg", 0.6279, 0.4726, 0.5956], ["Mg", 0.9673, 0.096, 0.5284], ["O", 0.8427, 0.6662, 0.9278], ["O", 0.5456, 0.7889, 0.8475], ["O", 0.3969, 0.264, 0.9691], ["Mg", 0.1623, 0.8186, 0.8397], ["O", 0.6244, 0.8071, 0.6178], ["Mg", 0.2948, 0.4204, 0.5009], ["O", 0.4921, 0.186, 0.7148], ["Mg", 0.973, 0.2702, 0.5982], ["Mg", 0.1652, 0.0786, 0.7193], ["O", 0.1796, 0.6341, 0.5708], ["Mg", 0.4196, 0.1633, 0.8583], ["Mg", 0.3754, 0.1242, 0.6732], ["O", 0.1865, 0.4701, 0.8555], ["Mg", 0.6624, 0.3614, 0.8725], ["O", 0.3223, 0.2626, 0.8889], ["O", 0.9419, 0.1372, 0.9477], ["Mg", 0.3459, 0.6824, 0.5756], ["O", 0.6903, 0.3314, 0.494], ["Mg", 0.7484, 0.4898, 0.4957], ["Mg", 0.0028, 0.8125, 0.4826], ["Mg", 0.6249, 0.2802, 0.7414], ["Mg", 0.6558, 0.0082, 0.5403], ["O", 0.9034, 0.3278, 0.7769], ["N", 0.3908, 0.9618, 0.652], ["Mg", 0.2572, 0.4889, 0.7997], ["O", 0.9431, 0.9821, 0.8851], ["O", 0.2289, 0.2047, 0.6856], ["Mg", 0.6878, 0.8078, 0.8124], ["Mg", 0.8646, 0.4139, 0.824], ["Mg", 0.2936, 0.9475, 0.8979], ["N", 0.8685, 0.3647, 0.9637], ["Mg", 0.7132, 0.2753, 0.6421], ["O", 0.541, 0.2717, 0.8438], ["Mg", 0.7251, 0.2486, 0.5452], ["N", 0.8887, 0.6177, 0.6323], ["N", 0.6317, 0.1348, 0.9726], ["Mg", 0.1423, 0.4659, 0.5834], ["O", 0.1775, 0.5836, 0.7587], ["Mg", 0.8085, 0.6069, 0.8717], ["N", 0.9133, 0.5785, 0.8092], ["Mg", 0.1922, 0.46, 0.7197], ["Mg", 0.5212, 0.3167, 0.4929], ["O", 0.6435, 0.591, 0.4609], ["O", 0.7255, 0.3433, 0.6954], ["Mg", 0.0397, 0.5557, 0.8625], ["O", 0.0389, 0.9804, 0.5624], ["O", 0.0056, 0.7223, 0.7228], ["O", 0.059, 0.8336, 0.7926], ["O", 0.3073, 0.0166, 0.7424], ["Mg", 0.7529, 0.5625, 0.7807], ["Mg", 0.8228, 0.9616, 0.8456], ["O", 0.9947, 0.4985, 0.5549], ["Mg", 0.5367, 0.9563, 0.852], ["Mg", 0.7154, 0.2725, 0.9442], ["O", 0.5712, 0.9531, 0.7342], ["Mg", 0.2914, 0.9766, 0.8009], ["O", 0.5017, 0.0045, 0.5653], ["O", 0.1751, 0.8437, 0.4951], ["O", 0.6488, 0.6072, 0.8856], ["Mg", 0.0495, 0.0147, 0.9314], ["Mg", 0.0841, 0.6104, 0.5224], ["O", 0.7908, 0.3501, 0.5934], ["Mg", 0.7194, 0.001, 0.7657], ["Mg", 0.0049, 0.3802, 0.5138], ["O", 0.023, 0.1825, 0.7289], ["Mg", 0.8039, 0.066, 0.6124], ["Mg", 0.562, 0.4174, 0.685], ["Mg", 0.5791, 0.5512, 0.934], ["O", 0.2169, 0.0352, 0.9433], ["O", 0.6869, 0.4593, 0.8226], ["O", 0.2428, 0.7811, 0.699], ["Mg", 0.2557, 0.201, 0.9398], ["Mg", 0.003, 0.575, 0.7543], ["Mg", 0.9249, 0.5189, 0.9374], ["Mg", 0.2851, 0.8265, 0.6363], ["Mg", 0.4901, 0.5888, 0.7584], ["N", 0.7675, 0.2164, 0.884], ["O", 0.5375, 0.2406, 0.548], ["O", 0.7359, 0.854, 0.5384], ["O", 0.7145, 0.7393, 0.6884], ["O", 0.0752, 0.2209, 0.8308], ["Mg", 0.1472, 0.8532, 0.5564], ["O", 0.6279, 0.6748, 0.7806], ["O", 0.4562, 0.4777, 0.4847], ["O", 0.0256, 0.4344, 0.7111], ["Mg", 0.5497, 0.9546, 0.6232], ["Mg", 0.852, 0.5138, 0.5829], ["Mg", 0.8646, 0.1685, 0.7669], ["Mg", 0.0409, 0.0589, 0.839], ["N", 0.5776, 0.7148, 0.9569], ["O", 0.1361, 0.4644, 0.4884], ["Mg", 0.3784, 0.8853, 0.7104], ["N", 0.804, 0.0918, 0.5509], ["Mg", 0.9328, 0.0799, 0.6918], ["Mg", 0.2384, 0.9996, 0.4913], ["Mg", 0.7814, 0.9348, 0.4813], ["Mg", 0.0246, 0.9784, 0.6207], ["Mg", 0.6385, 0.07, 0.695], ["Mg", 0.4198, 0.8776, 0.5345], ["N", 0.7105, 0.5819, 0.5488], ["N", 0.8383, 0.8907, 0.9724], ["O", 0.8218, 0.5563, 0.7272], ["O", 0.044, 0.9632, 0.7041], ["Mg", 0.0221, 0.6971, 0.5996], ["N", 0.351, 0.2554, 0.4908], ["O", 0.4061, 0.969, 0.4839], ["Mg", 0.43, 0.5193, 0.6322], ["O", 0.7953, 0.0657, 0.7189], ["O", 0.5596, 0.3435, 0.6275], ["Mg", 0.4173, 0.3415, 0.575], ["Mg", 0.6181, 0.79, 0.7337], ["Mg", 0.3752, 0.328, 0.7286], ["O", 0.2886, 0.8102, 0.7962], ["Mg", 0.8438, 0.7264, 0.725], ["Mg", 0.3383, 0.0255, 0.5946], ["Mg", 0.1735, 0.7519, 0.7572], ["Mg", 0.885, 0.9079, 0.561], ["O", 0.4726, 0.7142, 0.7144], ["Mg", 0.3937, 0.7166, 0.9352], ["O", 0.0774, 0.5713, 0.9257], ["Mg", 0.5753, 0.6116, 0.836], ["Mg", 0.8127, 0.0589, 0.9182], ["O", 0.3863, 0.8435, 0.9765], ["Mg", 0.9234, 0.2879, 0.8983], ["Mg", 0.5639, 0.0253, 0.933], ["N", 0.1025, 0.2952, 0.9286], ["O", 0.2733, 0.0736, 0.5432], ["O", 0.8389, 0.7789, 0.4717], ["Mg", 0.753, 0.7377, 0.9714], ["O", 0.8073, 0.7872, 0.8537], ["O", 0.2326, 0.3523, 0.7633], ["O", 0.8706, 0.9116, 0.6194], ["N", 0.4162, 0.5581, 0.8203], ["Mg", 0.0835, 0.813, 0.684], ["Mg", 0.0737, 0.2837, 0.7763], ["O", 0.1922, 0.9834, 0.8502], ["O", 0.6748, 0.9823, 0.8211], ["O", 0.0655, 0.6563, 0.4637], ["O", 0.442, 0.0265, 0.8948], ["Mg", 0.8167, 0.7096, 0.5241], ["O", 0.4789, 0.7258, 0.5395], ["O", 0.5982, 0.3878, 0.9259], ["O", 0.467, 0.5037, 0.5749], ["O", 0.5997, 0.5522, 0.6504], ["Mg", 0.5338, 0.1853, 0.6056], ["Mg", 0.6454, 0.777, 0.8983], ["Mg", 0.9996, 0.5, 0.6575], ["Mg", 0.6723, 0.1613, 0.8338], ["Mg", 0.9581, 0.9183, 0.7583], ["Mg", 0.9187, 0.811, 0.9052], ["O", 0.0394, 0.7303, 0.8679], ["Mg", 0.1713, 0.2986, 0.8677], ["O", 0.1434, 0.1003, 0.4588], ["Mg", 0.1782, 0.4495, 0.9285], ["O", 0.2624, 0.3757, 0.5589], ["Mg", 0.7549, 0.577, 0.6732], ["O", 0.952, 0.1372, 0.6374], ["Mg", 0.4263, 0.1195, 0.5231], ["O", 0.946, 0.9829, 0.4797], ["Mg", 0.3888, 0.7417, 0.8336], ["Mg", 0.1369, 0.7207, 0.9163], ["N", 0.3328, 0.4566, 0.679], ["Mg", 0.0692, 0.2752, 0.6819]]}, "structure_after_r2scan": {"lattice_angstrom": [[11.771, 0.0, 0.0], [0.0, 11.771, 0.0], [0.0, 0.0, 33.51]], "sites_fractional": [["Al", 0.0128, 0.0356, 0.4391], ["In", 0.2548, 0.2278, 0.4375], ["Al", 0.0219, 0.5048, 0.4499], ["In", 0.205, 0.743, 0.442], ["Al", 0.5088, 0.9879, 0.4494], ["In", 0.7881, 0.3122, 0.4411], ["Al", 0.5124, 0.5239, 0.4396], ["In", 0.7383, 0.7023, 0.4257], ["As", 0.1196, 0.3704, 0.3989], ["As", 0.4035, 0.1121, 0.3966], ["As", 0.0975, 0.8814, 0.3942], ["As", 0.373, 0.6374, 0.4008], ["As", 0.6064, 0.3749, 0.397], ["As", 0.8797, 0.1447, 0.3978], ["As", 0.6087, 0.8647, 0.3981], ["As", 0.9005, 0.6037, 0.3898], ["Al", 0.0038, 0.2554, 0.3517], ["In", 0.2524, 0.9994, 0.3527], ["Al", 0.9939, 0.747, 0.3497], ["In", 0.2484, 0.4975, 0.3531], ["Al", 0.4998, 0.2472, 0.3516], ["In", 0.7479, 0.0003, 0.354], ["Al", 0.4939, 0.7501, 0.3516], ["In", 0.7458, 0.4943, 0.3499], ["As", 0.1142, 0.125, 0.3074], ["As", 0.3858, 0.375, 0.3074], ["As", 0.1142, 0.625, 0.3074], ["As", 0.3858, 0.875, 0.3074], ["As", 0.6142, 0.125, 0.3074], ["As", 0.8858, 0.375, 0.3074], ["As", 0.6142, 0.625, 0.3074], ["As", 0.8858, 0.875, 0.3074], ["Al", 0.0, 0.0, 0.2634], ["In", 0.25, 0.25, 0.2634], ["Al", 0.0, 0.5, 0.2634], ["In", 0.25, 0.75, 0.2634], ["Al", 0.5, 0.0, 0.2634], ["In", 0.75, 0.25, 0.2634], ["Al", 0.5, 0.5, 0.2634], ["In", 0.75, 0.75, 0.2634], ["As", 0.1142, 0.375, 0.2195], ["As", 0.3858, 0.125, 0.2195], ["As", 0.1142, 0.875, 0.2195], ["As", 0.3858, 0.625, 0.2195], ["As", 0.6142, 0.375, 0.2195], ["As", 0.8858, 0.125, 0.2195], ["As", 0.6142, 0.875, 0.2195], ["As", 0.8858, 0.625, 0.2195], ["Al", 0.0, 0.25, 0.1756], ["In", 0.25, 0.0, 0.1756], ["Al", 0.0, 0.75, 0.1756], ["In", 0.25, 0.5, 0.1756], ["Al", 0.5, 0.25, 0.1756], ["In", 0.75, 0.0, 0.1756], ["Al", 0.5, 0.75, 0.1756], ["In", 0.75, 0.5, 0.1756], ["As", 0.1142, 0.125, 0.1317], ["As", 0.3858, 0.375, 0.1317], ["As", 0.1142, 0.625, 0.1317], ["As", 0.3858, 0.875, 0.1317], ["As", 0.6142, 0.125, 0.1317], ["As", 0.8858, 0.375, 0.1317], ["As", 0.6142, 0.625, 0.1317], ["As", 0.8858, 0.875, 0.1317], ["Al", 0.9949, 0.0083, 0.0876], ["In", 0.2459, 0.2516, 0.0841], ["Al", 0.0128, 0.4982, 0.083], ["In", 0.2508, 0.7437, 0.0862], ["Al", 0.4996, 0.9979, 0.0898], ["In", 0.7547, 0.2425, 0.0882], ["Al", 0.5047, 0.4977, 0.0891], ["In", 0.7544, 0.745, 0.087], ["As", 0.1277, 0.3771, 0.0317], ["As", 0.3852, 0.1107, 0.0444], ["As", 0.1065, 0.8771, 0.0444], ["As", 0.4059, 0.6282, 0.0443], ["As", 0.604, 0.3639, 0.0439], ["As", 0.9032, 0.1441, 0.0427], ["As", 0.6175, 0.8826, 0.0471], ["As", 0.8956, 0.634, 0.0378], ["Al", 0.9844, 0.2698, 0.968], ["In", 0.2669, 0.9661, 0.0005], ["Al", 0.9688, 0.8304, 0.9912], ["In", 0.3337, 0.461, 0.9989], ["Al", 0.5117, 0.2138, 0.9979], ["In", 0.7498, 0.0224, 0.0064], ["Al", 0.5005, 0.7764, 0.0001], ["In", 0.7901, 0.4479, 0.0155], ["Mg", 0.2023, 0.2216, 0.5382], ["N", 0.637, 0.104, 0.6374], ["Mg", 0.3208, 0.6407, 0.6903], ["O", 0.6237, 0.0167, 0.4807], ["Mg", 0.4593, 0.0676, 0.7584], ["O", 0.0949, 0.822, 0.627], ["Mg", 0.5081, 0.4009, 0.8083], ["O", 0.964, 0.7512, 0.5434], ["O", 0.8964, 0.4518, 0.88], ["O", 0.6788, 0.9501, 0.902], ["O", 0.3509, 0.1938, 0.615], ["O", 0.424, 0.0521, 0.8147], ["N", 0.3512, 0.5174, 0.9355], ["Mg", 0.614, 0.7482, 0.5647], ["N", 0.2823, 0.7546, 0.8883], ["Mg", 0.8491, 0.3941, 0.7264], ["O", 0.6814, 0.1757, 0.7757], ["O", 0.0492, 0.8378, 0.9469], ["Mg", 0.2509, 0.316, 0.6431], ["Mg", 0.4293, 0.3561, 0.9206], ["O", 0.3707, 0.6798, 0.6344], ["Mg", 0.9334, 0.745, 0.8204], ["O", 0.7827, 0.8388, 0.7637], ["Mg", 0.5355, 0.7102, 0.6585], ["Mg", 0.7697, 0.7767, 0.6371], ["O", 0.2898, 0.8511, 0.5768], ["O", 0.8996, 0.0347, 0.8005], ["O", 0.033, 0.2366, 0.5435], ["N", 0.079, 0.3654, 0.6329], ["Mg", 0.522, 0.5784, 0.5239], ["N", 0.4995, 0.4157, 0.7474], ["N", 0.8902, 0.436, 0.4707], ["Mg", 0.3071, 0.5597, 0.8765], ["Mg", 0.6124, 0.4719, 0.5951], ["Mg", 0.9553, 0.094, 0.5293], ["O", 0.8358, 0.6659, 0.928], ["O", 0.536, 0.7899, 0.8475], ["O", 0.394, 0.2809, 0.9725], ["Mg", 0.1532, 0.8197, 0.8409], ["O", 0.6101, 0.8046, 0.618], ["Mg", 0.2842, 0.4196, 0.5027], ["O", 0.4822, 0.1834, 0.7151], ["Mg", 0.9838, 0.253, 0.6006], ["Mg", 0.1584, 0.0774, 0.7203], ["O", 0.1672, 0.6298, 0.5718], ["Mg", 0.4104, 0.1621, 0.8591], ["Mg", 0.3682, 0.1214, 0.6732], ["O", 0.1771, 0.471, 0.8539], ["Mg", 0.6562, 0.3599, 0.8723], ["O", 0.3161, 0.2605, 0.8908], ["O", 0.9349, 0.1393, 0.9473], ["Mg", 0.3336, 0.6805, 0.5752], ["O", 0.6783, 0.3302, 0.4947], ["Mg", 0.7368, 0.4887, 0.4961], ["Mg", 0.992, 0.809, 0.4828], ["Mg", 0.61, 0.2836, 0.7413], ["Mg", 0.6456, 0.0098, 0.5404], ["O", 0.8917, 0.3277, 0.7774], ["N", 0.3771, 0.9582, 0.6528], ["Mg", 0.2484, 0.4905, 0.8002], ["O", 0.9352, 0.9816, 0.8862], ["O", 0.2278, 0.2097, 0.6899], ["Mg", 0.6784, 0.8081, 0.8121], ["Mg", 0.8524, 0.4163, 0.824], ["Mg", 0.2857, 0.9481, 0.8987], ["N", 0.8607, 0.3696, 0.9661], ["Mg", 0.6857, 0.2805, 0.642], ["O", 0.5311, 0.2714, 0.8451], ["Mg", 0.7106, 0.2505, 0.5464], ["N", 0.8746, 0.6129, 0.6334], ["N", 0.6292, 0.1395, 0.9719], ["Mg", 0.1308, 0.4621, 0.5845], ["O", 0.167, 0.5848, 0.7599], ["Mg", 0.802, 0.609, 0.8716], ["N", 0.9008, 0.5809, 0.8101], ["Mg", 0.1816, 0.4629, 0.7212], ["Mg", 0.5089, 0.3151, 0.4927], ["O", 0.6329, 0.5891, 0.461], ["O", 0.7085, 0.3496, 0.695], ["Mg", 0.0322, 0.5545, 0.8632], ["O", 0.025, 0.9779, 0.5639], ["O", 0.9931, 0.7235, 0.7244], ["O", 0.0498, 0.8357, 0.7938], ["O", 0.2986, 0.0142, 0.7433], ["Mg", 0.7424, 0.5643, 0.7813], ["Mg", 0.8077, 0.9618, 0.8483], ["O", 0.9809, 0.4938, 0.5569], ["Mg", 0.5247, 0.9562, 0.8508], ["Mg", 0.7167, 0.2778, 0.9437], ["O", 0.564, 0.9528, 0.7341], ["Mg", 0.2818, 0.9746, 0.8012], ["O", 0.4903, 0.005, 0.5665], ["O", 0.1638, 0.8418, 0.4956], ["O", 0.6424, 0.6089, 0.885], ["Mg", 0.0394, 0.0111, 0.9344], ["Mg", 0.0707, 0.606, 0.5236], ["O", 0.7528, 0.3602, 0.5935], ["Mg", 0.7107, 0.9996, 0.7657], ["Mg", 0.9928, 0.3763, 0.5156], ["O", 0.0178, 0.1816, 0.7316], ["Mg", 0.7909, 0.0655, 0.6144], ["Mg", 0.5295, 0.4192, 0.6856], ["Mg", 0.5745, 0.5537, 0.9334], ["O", 0.2094, 0.0362, 0.9445], ["O", 0.6758, 0.4577, 0.8221], ["O", 0.2302, 0.7783, 0.7001], ["Mg", 0.2473, 0.2027, 0.9417], ["Mg", 0.9907, 0.5755, 0.7552], ["Mg", 0.9161, 0.5157, 0.9365], ["Mg", 0.2717, 0.8233, 0.6364], ["Mg", 0.4766, 0.5886, 0.7596], ["N", 0.7631, 0.2169, 0.8824], ["O", 0.5244, 0.2389, 0.548], ["O", 0.7237, 0.8548, 0.5383], ["O", 0.6996, 0.7337, 0.6885], ["O", 0.0472, 0.2299, 0.8395], ["Mg", 0.1334, 0.8527, 0.5562], ["O", 0.6164, 0.6743, 0.7809], ["O", 0.4452, 0.4763, 0.4843], ["O", 0.014, 0.4359, 0.7121], ["Mg", 0.5366, 0.952, 0.6244], ["Mg", 0.8349, 0.5118, 0.5833], ["Mg", 0.8524, 0.1681, 0.7673], ["Mg", 0.0284, 0.0578, 0.8409], ["N", 0.572, 0.7171, 0.9563], ["O", 0.1245, 0.4608, 0.4907], ["Mg", 0.3651, 0.8831, 0.7105], ["N", 0.7926, 0.0944, 0.5531], ["Mg", 0.928, 0.0808, 0.6933], ["Mg", 0.2281, 0.9965, 0.4905], ["Mg", 0.7693, 0.9312, 0.48], ["Mg", 0.0102, 0.9698, 0.622], ["Mg", 0.6306, 0.0729, 0.696], ["Mg", 0.4054, 0.8793, 0.5352], ["N", 0.6967, 0.5851, 0.5487], ["N", 0.8358, 0.8887, 0.9739], ["O", 0.8097, 0.5549, 0.7282], ["O", 0.0368, 0.9623, 0.7052], ["Mg", 0.0092, 0.6927, 0.6], ["N", 0.3383, 0.2548, 0.4923], ["O", 0.3966, 0.9687, 0.4838], ["Mg", 0.4138, 0.5189, 0.6308], ["O", 0.7889, 0.0666, 0.7194], ["O", 0.528, 0.3435, 0.6269], ["Mg", 0.4091, 0.3417, 0.5763], ["Mg", 0.6065, 0.789, 0.7336], ["Mg", 0.3546, 0.3181, 0.7294], ["O", 0.2794, 0.8092, 0.7974], ["Mg", 0.8312, 0.7243, 0.7242], ["Mg", 0.3232, 0.0231, 0.5954], ["Mg", 0.163, 0.7527, 0.7583], ["Mg", 0.8704, 0.9081, 0.5619], ["O", 0.4598, 0.714, 0.7151], ["Mg", 0.3823, 0.7128, 0.9366], ["O", 0.0694, 0.5706, 0.926], ["Mg", 0.5659, 0.6118, 0.8361], ["Mg", 0.8066, 0.0663, 0.9176], ["O", 0.3773, 0.8392, 0.9782], ["Mg", 0.9308, 0.2755, 0.8889], ["Mg", 0.5628, 0.0283, 0.9322], ["N", 0.0987, 0.2992, 0.9306], ["O", 0.2626, 0.0679, 0.5428], ["O", 0.8285, 0.7758, 0.4721], ["Mg", 0.7456, 0.7401, 0.9709], ["O", 0.797, 0.7881, 0.8541], ["O", 0.2155, 0.3514, 0.7654], ["O", 0.8544, 0.9072, 0.6203], ["N", 0.4062, 0.5582, 0.8219], ["Mg", 0.0723, 0.8105, 0.6852], ["Mg", 0.0596, 0.2842, 0.7808], ["O", 0.1836, 0.9869, 0.8504], ["O", 0.6636, 0.9825, 0.8209], ["O", 0.0575, 0.6528, 0.4648], ["O", 0.4367, 0.0255, 0.8956], ["Mg", 0.8043, 0.7094, 0.5244], ["O", 0.4653, 0.7277, 0.5387], ["O", 0.594, 0.3897, 0.9258], ["O", 0.4524, 0.5072, 0.5735], ["O", 0.5821, 0.5493, 0.6506], ["Mg", 0.5164, 0.1769, 0.604], ["Mg", 0.6393, 0.7789, 0.8975], ["Mg", 0.986, 0.4956, 0.6576], ["Mg", 0.6632, 0.1623, 0.8331], ["Mg", 0.9472, 0.9167, 0.7591], ["Mg", 0.9114, 0.8117, 0.9063], ["O", 0.0303, 0.7307, 0.8687], ["Mg", 0.1654, 0.3071, 0.8712], ["O", 0.1333, 0.0994, 0.4593], ["Mg", 0.1698, 0.4542, 0.938], ["O", 0.2524, 0.3717, 0.5612], ["Mg", 0.7372, 0.5677, 0.6744], ["O", 0.9457, 0.1277, 0.638], ["Mg", 0.4144, 0.1172, 0.5227], ["O", 0.9348, 0.981, 0.4801], ["Mg", 0.3786, 0.7401, 0.8351], ["Mg", 0.1284, 0.72, 0.9169], ["N", 0.3216, 0.4568, 0.6799], ["Mg", 0.0673, 0.2808, 0.687]]}, "definitions": "The barrier for holes is the channel's valence edge less the insulator's, and that for electrons is the insulator's conduction edge less the channel's. By our own rule, the glass's valence edge passes over one filled level for every 20 anions, which in oxides usually puts it 0.2 to 0.7 eV under the highest, and with nitrogen can put it further. Its conduction edge passes over up to as many empty levels that are spread over fewer than ten atoms.", "run_times": ["r²SCAN and HSE06 on the channel's crystal in our DFT code (8 atoms): 322 s on 16 vCPUs (Intel Xeon).", "melt, quench and vibrations of the glass with PET-MAD, 6 runs (136 atoms): 2,658 to 3,147 s each on 4 vCPUs (AMD EPYC).", "r²SCAN relaxation of the glass in our DFT code, 6 runs (136 atoms): 67 to 724 s each on 16 vCPUs (AMD EPYC, Intel Xeon).", "levels of the glass in our DFT code, once with HSE06 and twice with dielectric-dependent PBE0, 6 runs (136 atoms): 313 to 885 s each on 16 vCPUs (AMD EPYC, Intel Xeon).", "melt and quench of the insulator on the channel with PET-MAD, 10 runs (286 atoms): 652 to 2,555 s each on 16 vCPUs (AMD EPYC, Intel Xeon).", "r²SCAN relaxation of the stack in our DFT code, 10 runs (286 atoms): 319 to 867 s each on 16 vCPUs (AMD EPYC, Intel Xeon)."]}